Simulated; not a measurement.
{"formula": "SmRh2", "space_group": "Fd-3m", "property": "relaxed structure and ground state", "method": {"name": "PBE0", "program": "our DFT code", "in_general": "The crystal is relaxed with density functional theory in our DFT code, a plane-wave PAW code, using PBE0, a hybrid functional with a quarter of exact exchange, with spin. DFT starts from a learned potential's guess (PET-MAD or PET-OMat) where that lies near the starting structure, and from the starting structure too where the guess goes far. A few collinear magnetic orders are tried wherever a moment survives, and the relaxation keeps the starting symmetry unless such an order lowers it. All this is at 0 K, for perfectly ordered crystals, without zero-point energy, spin–orbit coupling, a Hubbard U or long-range dispersion forces. Here r²SCAN relaxes each crystal first and searches its magnetic orders. PBE0 then relaxes it again on a coarser k-mesh, and its energy is corrected to the usual mesh by the change that r²SCAN shows between the two. In HSE06, where we tested it, that leaves an error of about 2 meV per atom in an insulator, and up to 20 in a metal. Where both functionals give a crystal no moments and a gap of over 0.15 eV, and r²SCAN shows that the coarser mesh displaces its structure, that is corrected in the same way.", "caveats": ["Holding 4f in the core can leave false steps in formation energy against La and Lu, which keep it in the valence. We haven't measured them in PBE0. A frozen 4f shell overstates the lanthanides' contraction. In our r²SCAN tests against measured cells, insulators' volumes were typically 2% too large with Pr or Nd and 1 to 2% too small with Dy to Tm, against 0.5% too large with Y, La or Lu.", "Our PAW files hold the 4f electrons of Sm in the core, as those of a trivalent ion, so its 4f moments and levels are left out unless a method treats that shell by name."]}, "notes": ["Sm is calculated as trivalent, with its 4f electrons held in the core, so their moment and levels are left out. Its PAW file is pslibrary's, regenerated by Quantum ESPRESSO 7.5's atomic code with an added f projector that was set by agreement with VASP.", "Holding 4f in the core can leave false steps in formation energy against La and Lu, which keep it in the valence. We haven't measured them in PBE0. A frozen 4f shell overstates the lanthanides' contraction. In our r²SCAN tests against measured cells, insulators' volumes were typically 2% too large with Pr or Nd and 1 to 2% too small with Dy to Tm, against 0.5% too large with Y, La or Lu.", "PBE0 began from r²SCAN's result, and ran on a coarser k-mesh. Its energy is corrected to the usual mesh by the change that r²SCAN shows between the two, which in a metal leaves it uncertain by 5 to 20 meV per atom."], "structure": {"origin_choice": 2, "cell": {"a": 7.531}, "sites": [["Sm", "8a", 0.125, 0.125, 0.125], ["Rh", "16d", 0.5, 0.5, 0.5]], "relaxed_in": "PBE0", "starting_structure": "a measured one from the Crystallography Open Database", "before_relaxation": {"space_group": "Fd-3m", "origin_choice": 2, "cell": {"a": 7.54}, "sites": [["Sm", "8a", 0.125, 0.125, 0.125], ["Rh", "16d", 0.5, 0.5, 0.5]]}}, "values": {"volume_Å3_per_atom": 17.8, "density_g_per_cm3": 11.08, "band_gap_eV": 0.0, "magnetic_order_without_4f_moments": "none"}, "measured": ["Measured at an unlisted temperature: a = 7.540 Å (Zeitschrift für Metallkunde 64, 197, 1973; COD 1538084). The relaxed volume is 0.4% smaller."], "notes_on_the_results": {"notes": ["Relaxed SmRh₂: space group Fd-3m, 6 atoms in the primitive cell, 17.80 Å³ per atom, 11.08 g/cm³", "Neighbours: Sm has 12 Rh at 3.12 Å and 4 Sm at 3.26 Å. Rh has 6 Rh at 2.66 Å and 6 Sm at 3.12 Å [icosahedron].", "Formation energy: −0.864 eV per atom, from rhombohedral Sm (space group R-3m) and fcc Rh (space group Fm-3m).", "Magnetism: no moments. Sm's 4f moment is left out, since its 4f electrons are held in the core. No lower state with moments came from a search in r²SCAN, or from a start with high spins in PBE0.", "r²SCAN had relaxed the crystal to 17.96 Å³ per atom.", "Band gap (PBE0): none, so it is a metal."]}, "run_times": {"this_calculation": ["The learned potential PET-OMat, first guess at the structure, which DFT may not use (6 atoms): 7 s on 4 vCPUs (AMD EPYC).", "Our DFT code, r²SCAN single point, 7 runs (6 atoms): from 4 s (7×7×7 k-mesh, light settings) to 7 s (7×7×7 k-mesh, spin-polarised, light settings) on 4 vCPUs (AMD EPYC), summing to 37 s.", "Our DFT code, r²SCAN relaxation (6 atoms, 7×7×7 k-mesh, 5 steps): 8 s on 4 vCPUs (AMD EPYC).", "Our DFT code, PBE0 single point, 3 runs (6 atoms, 5×5×5 k-mesh): from 31 s to 83 s (spin-polarised) on 16 vCPUs, summing to 2.8 min.", "Our DFT code, PBE0 relaxation (6 atoms, 5×5×5 k-mesh, 4 steps): 2.5 min on 16 vCPUs (AMD EPYC).", "Together these used 88 vCPU-minutes."]}}